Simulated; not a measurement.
{"formula": "CdHCl", "space_group": "P2_1/c", "property": "orbital make-up of the electronic states", "method": {"name": "r²SCAN, with Löwdin's projections of the states", "program": "our DFT code", "known_error": "In our tests on 61 crystals, our DFT code and VASP agreed within 0.05 eV on a centre and 1 point on a share nine times in ten, but another choice of orbitals often changes a share by 10 to 60% of itself, and typically moves a centre by 0.1 eV, or by 0.3 for an early metal's d and 0.7 for a metal's p."}, "notes": ["Our DFT code projects the states on free atoms' orbitals, made orthogonal by Löwdin's method, and our own script averages over energy, so counts and shares are approximate.", "A shell's centre is the mean energy of the middle 80% of its filled states, over all its element's atoms, and its marks are the means around their 10% and 90% points. Its count includes its share of the bonds, so a formally empty shell has one too.", "In our tests against measurement (in arXiv:1505.05245 and arXiv:2007.11150), r²SCAN put the d states of Zn and Cd 1.6 to 3.2 eV too high.", "Energies are from the valence-band top, and states are counted down to −12 eV, or −17 for Cd 4d and Cl 3p. A shell may have gaps between its marks, so its centre is a mean and needn't be a level. Weight in a distant band can pull a mark far out, and the centre too.", "The shares of the highest filled and the lowest empty state are means over any states that are degenerate with them. Those within 0.3 eV can differ, since a flatter band nearby can outweigh that state.", "The remaining notes are on the crystal's structure and ground state.", "The gap in r²SCAN is typically 20 to 30% too narrow, by our tests."], "caution": "Some of these results are doubtful; see the notes after them.", "structure": {"cell": {"a": 4.103, "b": 10.786, "c": 7.003, "beta": 125.87}, "sites": [["Cd", "4e", 0.015, 0.1226, 0.0168], ["H", "4e", 0.0773, 0.5136, 0.9943], ["Cl", "4e", 0.4802, 0.2225, 0.48]], "relaxed_in": "r²SCAN", "starting_structure": "a calculated one from the Alexandria database"}, "values": {"filled_shells": {"Cd 4d": {"electrons_per_atom": 10.0, "centre_eV": -7.73, "lower_mark_eV": -8.2, "upper_mark_eV": -7.3}, "H 1s": {"electrons_per_atom": 1.0, "centre_eV": -5.53, "lower_mark_eV": -5.8, "upper_mark_eV": -4.2}, "Cl 3p": {"electrons_per_atom": 5.7, "centre_eV": -3.2, "lower_mark_eV": -5.0, "upper_mark_eV": -1.9}}, "shares_within_0.3_eV_of_the_valence_band_top_percent": {"Cl 3p": 30, "Cd 4d": 1, "the rest": 69}, "shares_within_0.3_eV_of_the_conduction_band_bottom_percent": {"Cl 3p": 8, "H 1s": 1, "the rest": 91}, "shares_of_the_highest_filled_state_percent": {"Cl 3p": 32, "Cd 4d": 1, "the rest": 66}, "shares_of_the_lowest_empty_state_percent": {"Cl 3p": 6, "H 1s": 1, "the rest": 93}}, "ground_state": {"method": "r²SCAN", "program": "our DFT code", "energy_above_hull_meV_per_atom": 38, "magnetic_order": "none"}, "notes_on_the_results": {"notes": ["The rest of the states lies in shells that aren't named, such as most elements' outer s, or in no orbital, as between the atoms. At the valence-band top and conduction-band bottom it is so large that the named shells are a poor description. Most metals' empty p shells aren't projected on, so their neighbours' counts and shares take in part of that weight."]}, "run_times": {"this_property": ["Our DFT code, r²SCAN single point with density of states (12 atoms, 90 k-points, 840-point k-mesh for the density of states): 32 s on 16 vCPUs (Intel Xeon)."]}}